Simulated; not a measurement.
{"formula": "NiAl2Si", "space_group": "P-3m1", "property": "electric field gradients and quadrupole couplings", "method": {"name": "r²SCAN", "program": "our DFT code", "known_error": "In our tests on 74 crystals, 83 quadrupole couplings of various elements lay typically 10% from the measured ones, and within 25% four times in five, though small ones can be far off."}, "notes": ["The gradients are for atoms at rest. Vzz is the tensor's principal value of largest size. A coupling is the size of eQVzz/h, for the isotope's tabulated quadrupole moment Q (Stone, IAEA, INDC(NDS)-0833, 2021).", "The gradient at Ni is less sure than the known error says. In our repeats of gradients over 0.3 × 10²¹ V/m² that passed our other checks, our DFT code's and VASP's sizes differed by over a quarter at 17 of 48 sites of Ni and 12 of 44 of Ir, against 4% of all others."], "caution": "Some of these results are doubtful; see the notes after them.", "structure": {"cell": {"a": 3.929, "c": 4.517}, "sites": [["Ni", "1a", 0, 0, 0], ["Al", "2d", "1/3", "2/3", 0.1986], ["Si", "1b", 0, 0, 0.5]], "relaxed_in": "r²SCAN", "starting_structure": "a calculated one from the Alexandria database"}, "values": {"sites": {"Ni": {"Vzz_1e21_V_per_m2": 0.95, "asymmetry": 0.0, "isotope": "61Ni", "quadrupole_coupling_size_MHz": 3.71, "highest_NQR_line_MHz": 1.85}, "Al": {"Vzz_1e21_V_per_m2": 1.42, "asymmetry": 0.0, "Vzz_axis": "along c", "isotope": "27Al", "quadrupole_coupling_size_MHz": 5.04, "highest_NQR_line_MHz": 1.51}, "Si": {"Vzz_1e21_V_per_m2": -3.21, "asymmetry": 0.0}}}, "ground_state": {"method": "r²SCAN", "program": "our DFT code", "energy_above_hull_meV_per_atom": 92, "magnetic_order": "none"}, "notes_on_the_results": {"notes": ["By Löwdin's projections, Al's p orbital along the axis of Vzz holds 0.66 electrons, and the two across it 0.72 each on average. These counts move charge from anions to cations, so they compare only between sites with like neighbours, and to about 0.03 electron. In our tests an imbalance of under 0.2 electron followed the gradient poorly.", "At Ni and Si, a coarser mesh of k-points may change the gradient by up to a quarter, or by 0.04 × 10²¹ V/m² where it is small."]}, "run_times": {"this_property": ["Our DFT code, r²SCAN single point with electric field gradients, 2 runs (4 atoms): 3 s (7,776 k-points) and 18 s (18,000 k-points) on 16 vCPUs.", "Our DFT code, r²SCAN single point (4 atoms, 3,888 k-points): 22 s on 4 vCPUs (Intel Xeon).", "Together these used 7.1 vCPU-minutes."]}}